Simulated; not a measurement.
{"material": "amorphous SiO₂/largely crystalline HfO₂ with an oxide layer of 75% Ba and 25% Nb", "family": "dipole layers between amorphous silica and largely crystalline hafnia", "design": {"dopant": "Nb", "codopant": "Ba", "share": 75}, "added_cations_1e14_per_cm2": {"Ba": 5.44, "Nb": 1.81}, "method": "Learned potentials made this structure. NEP89 quenched the two films, and PET-MAD relaxed them, and then, with every mass set to 25 u, melted the middle of the stack at 5000 K, held it at 3200 K for 4.5 ps, cooled it to 1400 K in 9 ps and then to 100 K, and relaxed it. r²SCAN at 500 eV (PAW, Γ point, dipole correction) then relaxed it for up to 12 steps, towards 0.12 eV/Å. Atoms tagged 0 stayed where the potentials put them, and those tagged 2 moved as one body. The undoped stacks' and crystalline oxides' values were calculated beforehand in the DFT code, with the same PAW files. A threshold shift is the vacuum step of a blank, which is the same stack with a layer of HfO₂, less this stack's.", "check_against_measurements": "This method missed its check: for six elements, differences between mean shifts were 0.32 V off, where 0.25 was allowed and predicting no change gives 0.44. That supports a large change's direction, and not its size. The other quantities are unchecked. No measured shift was compared for Ba. No measured shift was compared for Nb.", "limits": "There is no silicon channel, gate metal or fixed charge, and the layer was put at the interface by hand. The potentials have no explicit long-range electrostatics. PET-MAD's energies favour large dipoles more than r²SCAN's do, so it probably exaggerates differences between layers. The slab's free faces can set its gap. The melt's height is fixed by an assumed volume for each oxide, which the added thickness mostly repeats.", "note": "This is one small glass. Its step scatters from glass to glass by 0.6 to 1.2 V, depending on the layer, so only the mean of many is a prediction. A state's shares are as the DFT code divides it among the atoms, and another division would give other shares.", "zero_of_the_shifts": "The blank only adds HfO₂ to HfO₂, which should shift nothing, yet its vacuum step lies 0.26 ± 0.05 V from that of the stack with no layer, for an unknown cause. So the zero of these shifts is unsure by about that much, and those from the blank were mostly more negative than the measured ones.", "threshold_shift_of_all_cells_V": {"mean": -1.18, "standard_error": 0.075, "cells": 127, "mean_from_the_stack_with_no_layer": -0.92}, "r2SCAN": {"vacuum_step_hafnia_less_silica_eV": -0.154, "slab_gap_eV": 3.995, "highest_filled_state_shares": {"O": 0.95, "Si": 0.0, "Hf": 0.05, "Nb": 0.0, "Ba": 0.0}, "lowest_empty_state_shares": {"O": 0.49, "Si": 0.02, "Hf": 0.1, "Nb": 0.19, "Ba": 0.19}, "threshold_shift_V": -1.773, "largest_force_left_eV_per_angstrom": 0.114, "dopants": {"Ba": {"effective_coordination_number": 5.76, "oxygen_bond_angstrom": 2.741, "share_of_its_oxygens_on_Si": 0.35, "share_of_its_oxygens_on_Hf": 0.54}, "Nb": {"effective_coordination_number": 4.05, "oxygen_bond_angstrom": 1.879, "share_of_its_oxygens_on_Si": 0.12, "share_of_its_oxygens_on_Hf": 0.5}}, "Si_O_Si_bridges": 45, "oxygens_on_one_Si": 6, "O_O_bonds": 0}, "structure_from_the_learned_potentials": {"cell_angstrom": [10.5, 10.5, 30.0], "elements": "O O O O Si O O Si Si Si O O Si O O O O Si Si O O O O O Si Si O Si O O O O O Si Si Si O Si Si Si Si O O O O O O Si O O O O O O O O O O Si Si Si O O Si O O Si O O O Si O O O O O Hf O O Hf O O O O Hf O O O O O O O Hf O Hf O Hf O O Hf O O Hf Hf Hf Hf O Hf Hf O O Hf O O Hf O O O O O O Hf Hf O Hf O O O O O Hf Hf Hf O O Hf O Hf O O Hf O O O Nb O Nb Ba Ba O O Ba O Ba O O O Ba O O O O Ba", "tags": "1011010000011000100100010110010101111111100011011001010111101110100100012111122221221221111122111222111211122112121221212111211212122222122112221111111111111111111", "positions_angstrom": [[2.755, 6.456, 11.568], [8.428, 9.501, 7.542], [1.336, 2.512, 9.672], [1.961, 5.706, 13.936], [6.46, 1.243, 6.065], [5.648, 5.746, 13.934], [7.334, 5.438, 5.782], [0.918, 10.482, 6.58], [5.293, 10.36, 8.31], [8.407, 6.592, 6.241], [3.147, 2.494, 6.148], [8.237, 6.142, 14.376], [6.494, 8.146, 11.17], [2.041, 4.934, 6.119], [6.105, 4.55, 8.032], [6.341, 0.931, 7.658], [5.141, 10.495, 9.902], [0.314, 2.493, 8.392], [7.405, 8.448, 8.237], [1.241, 9.807, 11.482], [0.814, 1.424, 7.302], [8.409, 8.034, 5.41], [5.873, 8.886, 7.849], [2.834, 7.745, 9.249], [0.693, 5.272, 6.986], [5.09, 10.487, 11.523], [5.388, 1.463, 12.098], [3.574, 0.929, 6.194], [9.287, 2.164, 8.785], [5.289, 2.902, 9.981], [3.861, 0.274, 7.669], [3.697, 10.026, 12.17], [2.281, 0.068, 5.682], [10.303, 9.221, 11.009], [2.517, 5.144, 12.55], [5.339, 4.264, 13.323], [7.093, 7.019, 12.163], [1.285, 7.892, 8.657], [9.08, 1.549, 10.309], [6.935, 6.856, 13.81], [2.176, 0.044, 12.568], [7.872, 6.982, 7.733], [10.147, 10.115, 5.631], [5.003, 0.852, 5.395], [6.304, 9.524, 12.007], [0.196, 8.085, 9.844], [0.218, 3.897, 7.651], [6.226, 2.543, 11.251], [2.008, 1.647, 12.189], [9.927, 5.966, 6.215], [1.153, 6.205, 8.214], [4.954, 7.78, 10.789], [7.592, 0.254, 5.405], [9.548, 8.459, 12.151], [3.555, 4.084, 8.159], [7.572, 1.861, 10.738], [4.52, 5.469, 9.935], [6.394, 8.105, 14.637], [1.112, 2.642, 11.288], [6.264, 4.364, 6.4], [3.731, 6.839, 10.3], [9.483, 10.494, 10.342], [6.449, 3.846, 12.191], [4.898, 4.13, 9.073], [9.999, 2.385, 11.404], [6.743, 2.852, 5.951], [3.355, 4.049, 6.533], [1.404, 4.175, 11.793], [0.94, 9.397, 7.784], [4.732, 4.597, 5.845], [8.635, 9.6, 5.932], [7.426, 8.339, 9.863], [4.526, 9.568, 22.789], [4.496, 7.886, 16.952], [3.059, 9.668, 18.857], [3.06, 2.566, 18.88], [9.631, 4.378, 19.302], [7.295, 0.822, 24.549], [1.997, 9.566, 22.583], [0.755, 2.569, 24.171], [7.295, 7.824, 24.561], [2.86, 2.638, 15.701], [7.295, 4.317, 24.555], [4.852, 4.322, 24.598], [4.415, 0.836, 19.204], [4.852, 7.816, 24.6], [4.531, 2.571, 22.784], [8.375, 7.819, 20.995], [8.381, 0.802, 20.907], [8.384, 4.324, 20.916], [3.148, 4.318, 20.905], [8.299, 9.438, 18.982], [6.0, 2.569, 24.178], [9.774, 9.568, 22.792], [4.401, 4.336, 19.254], [3.053, 6.014, 18.875], [6.961, 2.576, 20.466], [4.853, 0.821, 24.6], [7.246, 6.077, 22.6], [5.999, 9.568, 24.181], [0.6, 7.818, 20.801], [0.317, 6.132, 18.888], [9.622, 0.728, 19.284], [0.75, 6.069, 24.174], [1.738, 2.554, 20.411], [1.799, 9.547, 20.436], [0.645, 0.804, 20.652], [3.412, 7.819, 23.069], [5.995, 6.07, 24.181], [0.296, 2.547, 18.789], [0.657, 4.315, 20.648], [8.659, 7.82, 23.082], [2.016, 10.128, 14.097], [7.245, 9.57, 22.596], [6.92, 6.111, 20.499], [4.529, 6.071, 22.781], [10.107, 4.323, 24.602], [8.329, 2.564, 18.937], [2.048, 7.822, 24.547], [9.303, 0.701, 17.214], [9.775, 6.072, 22.788], [1.788, 6.097, 20.443], [6.925, 9.549, 20.483], [3.16, 0.827, 20.89], [3.415, 4.32, 23.066], [5.613, 9.642, 18.85], [5.855, 0.827, 20.702], [2.002, 2.571, 22.583], [3.116, 7.829, 20.822], [2.048, 4.316, 24.54], [4.373, 7.831, 18.897], [3.417, 0.819, 23.066], [8.663, 4.321, 23.081], [10.108, 0.82, 24.6], [9.778, 2.573, 22.788], [0.754, 9.566, 24.173], [0.322, 9.491, 18.889], [8.665, 0.82, 23.078], [2.048, 0.817, 24.537], [5.835, 7.836, 20.581], [9.656, 7.814, 19.426], [1.999, 6.075, 22.587], [10.106, 7.817, 24.605], [7.25, 2.575, 22.594], [4.593, 2.67, 16.184], [5.6, 6.026, 18.883], [8.958, 2.539, 16.742], [6.782, 9.9, 16.58], [1.472, 0.565, 16.418], [10.336, 2.588, 15.536], [3.888, 4.299, 12.621], [1.389, 4.656, 16.376], [5.861, 4.331, 20.732], [9.759, 6.082, 12.329], [7.22, 2.552, 16.168], [5.579, 2.598, 18.93], [4.549, 4.287, 17.088], [6.937, 5.536, 16.696], [9.325, 4.386, 17.246], [4.641, 0.944, 16.961], [8.3, 6.175, 18.999], [5.335, 3.166, 14.486], [3.754, 7.96, 14.548]]}, "structure_after_r2SCAN": {"cell_angstrom": [10.5, 10.5, 30.0], "elements": "O O O O Si O O Si Si Si O O Si O O O O Si Si O O O O O Si Si O Si O O O O O Si Si Si O Si Si Si Si O O O O O O Si O O O O O O O O O O Si Si Si O O Si O O Si O O O Si O O O O O Hf O O Hf O O O O Hf O O O O O O O Hf O Hf O Hf O O Hf O O Hf Hf Hf Hf O Hf Hf O O Hf O O Hf O O O O O O Hf Hf O Hf O O O O O Hf Hf Hf O O Hf O Hf O O Hf O O O Nb O Nb Ba Ba O O Ba O Ba O O O Ba O O O O Ba", "tags": "1011010000011000100100010110010101111111100011011001010111101110100100012111122221221221111122111222111211122112121221212111211212122222122112221111111111111111111", "positions_angstrom": [[2.699, 6.469, 11.48], [8.428, 9.501, 7.542], [1.334, 2.5, 9.66], [1.845, 5.721, 13.835], [6.46, 1.243, 6.065], [5.505, 5.779, 13.805], [7.334, 5.438, 5.782], [0.918, 10.482, 6.58], [5.293, 10.36, 8.31], [8.407, 6.592, 6.241], [3.147, 2.494, 6.148], [8.093, 6.13, 14.327], [6.461, 8.156, 11.132], [2.041, 4.934, 6.119], [6.105, 4.55, 8.032], [6.341, 0.931, 7.658], [5.132, 10.52, 9.888], [0.314, 2.493, 8.392], [7.405, 8.448, 8.237], [1.206, 9.882, 11.366], [0.814, 1.424, 7.302], [8.409, 8.034, 5.41], [5.873, 8.886, 7.849], [2.833, 7.763, 9.197], [0.693, 5.272, 6.986], [5.062, 10.49, 11.506], [5.379, 1.455, 12.095], [3.574, 0.929, 6.194], [9.287, 2.164, 8.785], [5.262, 2.892, 9.97], [3.861, 0.274, 7.669], [3.657, 10.043, 12.128], [2.281, 0.068, 5.682], [10.272, 9.224, 10.977], [2.426, 5.163, 12.459], [5.212, 4.282, 13.237], [7.055, 7.012, 12.096], [1.275, 7.895, 8.653], [9.052, 1.529, 10.296], [6.814, 6.86, 13.731], [2.129, 0.062, 12.504], [7.872, 6.982, 7.733], [10.147, 10.115, 5.631], [5.003, 0.852, 5.395], [6.279, 9.53, 11.966], [0.169, 8.081, 9.819], [0.218, 3.897, 7.651], [6.199, 2.539, 11.244], [2.001, 1.678, 12.178], [9.927, 5.966, 6.215], [1.153, 6.205, 8.214], [4.924, 7.81, 10.733], [7.592, 0.254, 5.405], [9.568, 8.468, 12.155], [3.555, 4.084, 8.159], [7.551, 1.888, 10.717], [4.532, 5.49, 9.904], [6.254, 8.11, 14.529], [1.082, 2.639, 11.269], [6.264, 4.364, 6.4], [3.715, 6.85, 10.252], [9.394, 10.46, 10.311], [6.384, 3.858, 12.166], [4.898, 4.13, 9.073], [9.985, 2.328, 11.393], [6.743, 2.852, 5.951], [3.355, 4.049, 6.533], [1.308, 4.196, 11.718], [0.94, 9.397, 7.784], [4.732, 4.597, 5.845], [8.635, 9.6, 5.932], [7.428, 8.35, 9.853], [4.195, 9.539, 22.598], [4.35, 7.808, 16.818], [2.753, 9.631, 18.66], [2.743, 2.539, 18.682], [9.306, 4.355, 19.108], [6.964, 0.793, 24.358], [1.666, 9.538, 22.392], [0.424, 2.54, 23.98], [6.964, 7.795, 24.369], [2.673, 2.618, 15.511], [6.964, 4.288, 24.364], [4.52, 4.294, 24.406], [4.104, 0.797, 19.021], [4.52, 7.788, 24.409], [4.199, 2.542, 22.593], [8.054, 7.797, 20.801], [8.058, 0.77, 20.713], [8.056, 4.296, 20.716], [2.816, 4.288, 20.712], [7.992, 9.419, 18.786], [5.669, 2.54, 23.987], [9.442, 9.539, 22.601], [4.086, 4.307, 19.085], [2.735, 5.976, 18.682], [6.646, 2.544, 20.271], [4.522, 0.792, 24.409], [6.915, 6.048, 22.409], [5.667, 9.539, 23.99], [0.281, 7.788, 20.622], [0.006, 6.11, 18.694], [9.317, 0.701, 19.099], [0.419, 6.04, 23.983], [1.419, 2.533, 20.219], [1.486, 9.519, 20.244], [0.327, 0.785, 20.454], [3.081, 7.79, 22.878], [5.663, 6.041, 23.99], [0.0, 2.536, 18.581], [0.328, 4.29, 20.45], [8.328, 7.792, 22.891], [1.911, 10.092, 14.006], [6.914, 9.541, 22.405], [6.609, 6.074, 20.329], [4.198, 6.042, 22.59], [9.776, 4.294, 24.411], [8.032, 2.518, 18.744], [1.717, 7.793, 24.356], [9.071, 0.67, 17.03], [9.444, 6.043, 22.597], [1.466, 6.067, 20.25], [6.619, 9.533, 20.301], [2.834, 0.794, 20.691], [3.084, 4.291, 22.875], [5.31, 9.622, 18.692], [5.532, 0.817, 20.517], [1.67, 2.542, 22.392], [2.8, 7.8, 20.624], [1.717, 4.287, 24.349], [4.096, 7.805, 18.76], [3.086, 0.79, 22.875], [8.332, 4.292, 22.89], [9.777, 0.791, 24.409], [9.446, 2.544, 22.597], [0.422, 9.538, 23.982], [0.023, 9.456, 18.709], [8.334, 0.791, 22.887], [1.717, 0.788, 24.346], [5.522, 7.814, 20.406], [9.35, 7.789, 19.247], [1.668, 6.046, 22.396], [9.775, 7.788, 24.413], [6.919, 2.546, 22.403], [4.379, 2.64, 16.089], [5.281, 5.988, 18.753], [8.689, 2.503, 16.554], [6.563, 9.934, 16.434], [1.256, 0.569, 16.295], [10.07, 2.575, 15.351], [3.788, 4.301, 12.485], [1.201, 4.609, 16.305], [5.538, 4.276, 20.552], [9.687, 6.068, 12.366], [6.932, 2.367, 16.023], [5.278, 2.568, 18.692], [4.227, 4.293, 16.934], [6.607, 5.579, 16.576], [8.994, 4.358, 17.059], [4.31, 0.875, 16.799], [7.981, 6.15, 18.818], [5.152, 3.226, 14.421], [3.587, 7.95, 14.475]]}, "run_times": ["melt and quench of 2 cells with the learned potential PET-MAD, 64 runs (163 atoms): 2,901 to 10,385 s each on 4 vCPUs (AMD EPYC, Intel Xeon).", "r²SCAN relaxation, 127 runs (163 atoms): 127 to 1,508 s each on 16 vCPUs (AMD EPYC, Intel Xeon).", "HSE06 single point, 4 runs (163 atoms): 476 to 915 s each on 16 vCPUs (AMD EPYC, Intel Xeon)."]}